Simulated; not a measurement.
{"material": "Pnma MoGe₂(001) on Ccce AuSn₄(110)", "family": "joints between two conductors", "design": {"substrate": "AuSn4", "film": "MoGe2", "fit": 1}, "method": "One abrupt interface between two stoichiometric slabs in vacuum, at 0 K, with the film strained to the substrate. Indices are on the axes of each space group's standard setting. Each crystal was relaxed beforehand in r²SCAN+rVV10 in VASP. The learned potential PET-MAD ranked its faces and endings, and with D3 chose the arrangement, and but for magnetic metals and some other magnets set the film's thinning and inner displacements and each slab's far face, which DFT holds as they are. r²SCAN+rVV10 in our DFT code (PAW, 480 eV, dipole correction) relaxed up to 6 Å on each side of the interface, and the same atoms of each slab alone, for up to three pairs of endings. The values are those of the pair with the highest work of separation less the cost of its two cuts, which is the potential's less what the bare slabs gain in DFT.", "check_against_measurements": {"summary": "The works were compared with published values for 30 pairs. The 6 pairs of solid elements, whose values rest on estimated surface energies, were 0.27 J/m² off (root mean square), but the 24 of a metal on a carbide, nitride or boride, mostly measured as liquid drops and then raised by 28% (the median by which the solid metals' calculated surface energies exceed their liquids' measured surface tensions), were 1.3 J/m² too high on average, and their differences hardly beat predicting none (1.15 against 1.26 J/m²). The work functions of 41 faces, nearly all of elements, were 0.31 eV off, and 0.11 eV too low on average. Works between other compounds, and the distance, are unchecked. About a fifth of the library was added after this comparison: most of its magnets, ordered alloys and semimetals, every crystal of over 24 atoms, and those with Pr, Nd or a noble gas.", "properties": {"work of separation": {"bar": "missed, with an error in a change of 1.18 J/m², against a bar of 0.45 and 1.44 for predicting no change", "least_change_taken_as_resolved": "1.45 J/m²"}, "contact potential": {"bar": "missed, with an error in a change of 0.41 eV, against a bar of 0.30 and 0.82 for predicting no change", "least_change_taken_as_resolved": "0.45 eV"}}}, "warnings": ["Nothing tests how far the two crystals would react in time, or whether this interface could be grown. Other faces, endings or oxygen contents can give very different values."], "caution": "Some of these results are doubtful; see the notes after them.", "substrate": {"formula": "AuSn4", "space_group": "Ccce", "lattice_lengths_A": [6.533, 11.803, 6.516], "face": "(110)", "cells_in_the_ending": 1, "outer_planes_before_relaxing": "AuSn, Sn at 0.4 Å, Sn at 1.4 Å, Sn at 1.9 Å", "on_the_relaxed_bare_face": "each element's outermost atom lies at a depth of 0.0 Å for Sn and 0.6 Å for Au", "bare_work_function_eV": 4.35}, "film": {"formula": "MoGe2", "space_group": "Pnma", "lattice_lengths_A": [6.334, 3.451, 8.56], "face": "(001)", "cells_in_the_ending": 1, "outer_planes_before_relaxing": "Ge, Mo at 0.3 Å, Mo at 1.7 Å, Ge at 2.0 Å", "on_the_relaxed_bare_face": "each element's outermost atom lies at a depth of 0.0 Å for Ge and 0.3 Å for Mo", "note": "The lattice lengths are the unstrained crystal's, and the bare levels the strained film's.", "bare_work_function_eV": 4.28}, "fit": "2 cells of MoGe₂(001) on 1 of AuSn₄(110), with [100] along [001], in 43.9 Å² and 61 atoms; the film is strained by +2.9% and −2.3% in the plane and +0.1% along its normal", "values": {"work_of_separation_J_per_m2": 2.48, "shortest_distance_across_A": 2.53, "contact_potential_eV": -0.06}, "standard_errors": {"work_of_separation_J_per_m2": 0.08, "contact_potential_eV": 0.04, "shortest_distance_across_A": 0.06}, "definitions": {"work_of_separation_J_per_m2": "The energy to part the interface into two relaxed slabs, with the film still strained.", "shortest_distance_across_A": "The shortest distance between an atom of the substrate and one of the film.", "contact_potential_eV": "The film's work function less the substrate's, on the bare faces that join.", "standard_errors": "Rough allowances for tied endings, a field in a slab, charge in r²SCAN's bands or a semimetal's gap on the k-mesh. They aren't statistical, and leave out the method's own error."}, "search": ["the learned potential PET-MAD, with D3's dispersion, relaxed 120 placings of 6 pairs of endings, and has a work of separation of 2.55 J/m² for this one", "AuSn₄ ends, before relaxing and in one cell of its face, in AuSn, Sn at 0.4 Å, Sn at 1.4 Å, Sn at 1.9 Å", "MoGe₂ ends, before relaxing and in one cell of its face, in Ge, Mo at 0.3 Å, Mo at 1.7 Å, Ge at 2.0 Å"], "other_endings": ["in the same DFT with AuSn₄ ending in Sn, AuSn at 1.1 Å, Sn at 1.4 Å, Sn at 2.3 Å, which ranks 0.13 J/m² behind: contact potential +0.03 eV and work of separation 2.33 J/m², with a bare work function of 4.26 eV for AuSn₄ and Ge–Au nearest across (its joined cell's furthest atom, of Sn, moved 1.89 Å; less sure, for a rearranged joined cell and a slab that may have changed form)", "in the same DFT with AuSn₄ ending in Sn, AuSn at 1.6 Å, Sn at 1.9 Å, Sn at 2.9 Å, which ranks 0.14 J/m² behind: contact potential +0.01 eV and work of separation 2.33 J/m², with a bare work function of 4.27 eV for AuSn₄ and Ge–Au nearest across (its joined cell's furthest atom, of Sn, moved 3.15 Å; less sure, for a rearranged joined cell and a slab that may have changed form)", "another pair of endings ties with the first, in this ranking or in the potential's alone, so its values could have come first"], "bonding": "shortest distance across 2.53 Å (Ge–Au, the film's atom first); contacts within 1.17 times their covalent radii and 0.7 Å of both atoms' shortest: Ge–Au 4.6 per nm² at 2.53–2.79 Å, Mo–Sn 20.5 per nm² at 2.79–3.35 Å, Ge–Sn 2.3 per nm² at 2.86 Å, Mo–Au 2.3 per nm² at 3.08 Å", "structure": {"cell_A": [[6.516, 0.0, 0.0], [0.0, 6.745, 0.0], [0.0, 0.0, 40.32]], "symbols": "Sn Sn Sn Au Sn Sn Sn Sn Au Sn Sn Sn Sn Au Sn Sn Sn Sn Au Sn Sn Sn Sn Au Sn Ge Ge Ge Mo Mo Ge Ge Ge Ge Mo Mo Ge Ge Ge Ge Mo Mo Ge Ge Ge Ge Mo Mo Ge Ge Ge Ge Mo Mo Ge Ge Ge Ge Mo Mo Ge", "substrate_atoms": 25, "positions_from_the_learned_potential_A": [[1.85, 4.91, 6.94], [1.72, 1.41, 7.51], [4.63, 1.39, 8.44], [0.02, 6.12, 8.73], [4.31, 4.39, 8.65], [1.19, 3.68, 9.67], [2.26, 0.38, 10.34], [5.36, 6.61, 11.23], [3.26, 4.67, 11.39], [5.42, 2.84, 11.5], [2.18, 2.33, 12.59], [1.08, 5.58, 13.1], [4.34, 5.03, 14.09], [0.0, 3.16, 14.27], [4.34, 1.29, 14.46], [1.03, 0.78, 15.37], [2.08, 4.07, 16.01], [5.33, 3.43, 17.48], [3.21, 1.64, 16.97], [5.34, 6.4, 17.07], [2.4, 6.02, 18.32], [1.37, 2.58, 18.86], [4.26, 1.17, 20.36], [0.07, 6.73, 19.46], [4.33, 4.43, 20.24], [6.32, 4.58, 33.38], [1.59, 6.27, 32.63], [3.61, 4.57, 31.59], [5.61, 6.26, 31.42], [2.3, 6.26, 30.07], [0.26, 4.57, 29.76], [4.81, 6.26, 28.98], [3.05, 4.57, 28.22], [1.07, 6.25, 27.48], [5.55, 4.57, 27.15], [2.28, 4.57, 25.77], [4.32, 6.25, 25.47], [6.29, 4.57, 24.69], [1.53, 6.24, 23.94], [3.51, 4.58, 23.21], [5.55, 6.26, 22.85], [2.37, 6.22, 21.48], [0.41, 4.55, 21.34], [6.32, 1.21, 33.38], [1.59, 2.9, 32.63], [3.61, 1.2, 31.59], [5.61, 2.89, 31.42], [2.3, 2.88, 30.07], [0.26, 1.2, 29.76], [4.81, 2.88, 28.98], [3.05, 1.2, 28.22], [1.07, 2.88, 27.48], [5.55, 1.2, 27.15], [2.28, 1.19, 25.76], [4.32, 2.88, 25.47], [6.3, 1.2, 24.69], [1.54, 2.9, 23.96], [3.51, 1.18, 23.24], [5.54, 2.9, 22.85], [2.37, 2.89, 21.53], [0.51, 1.23, 21.6]], "relaxed_positions_A": [[1.85, 4.91, 6.94], [1.72, 1.41, 7.51], [4.63, 1.39, 8.44], [0.02, 6.12, 8.73], [4.31, 4.39, 8.65], [1.19, 3.68, 9.67], [2.26, 0.38, 10.34], [5.36, 6.61, 11.23], [3.26, 4.67, 11.39], [5.42, 2.84, 11.5], [2.18, 2.33, 12.59], [1.08, 5.58, 13.1], [4.34, 5.03, 14.09], [0.0, 3.16, 14.27], [4.34, 1.29, 14.46], [1.07, 0.78, 15.38], [2.11, 4.07, 15.99], [5.34, 3.44, 17.59], [3.24, 1.63, 17.0], [5.4, 6.41, 17.11], [2.39, 6.02, 18.34], [1.36, 2.5, 18.91], [4.24, 1.2, 20.33], [0.05, 6.6, 19.56], [4.3, 4.42, 20.28], [6.32, 4.59, 33.43], [1.58, 6.28, 32.69], [3.61, 4.58, 31.65], [5.61, 6.27, 31.47], [2.3, 6.26, 30.12], [0.26, 4.58, 29.81], [4.8, 6.26, 29.03], [3.05, 4.58, 28.28], [1.06, 6.26, 27.53], [5.55, 4.58, 27.2], [2.28, 4.58, 25.82], [4.31, 6.26, 25.53], [6.28, 4.58, 24.73], [1.54, 6.26, 24.0], [3.49, 4.59, 23.28], [5.55, 6.26, 22.89], [2.37, 6.24, 21.55], [0.41, 4.54, 21.41], [6.32, 1.22, 33.43], [1.58, 2.91, 32.69], [3.61, 1.2, 31.65], [5.61, 2.9, 31.47], [2.3, 2.89, 30.12], [0.26, 1.21, 29.81], [4.8, 2.89, 29.03], [3.05, 1.21, 28.28], [1.06, 2.89, 27.53], [5.55, 1.21, 27.2], [2.28, 1.2, 25.81], [4.32, 2.89, 25.52], [6.28, 1.2, 24.73], [1.54, 2.9, 24.02], [3.5, 1.19, 23.29], [5.52, 2.91, 22.91], [2.37, 2.89, 21.58], [0.47, 1.25, 21.63]], "largest_force_eV_per_A": 0.047}, "notes_on_the_results": {"warnings": ["In the joined cell, through much of the slab of AuSn₄, some distances between neighbours have changed by about 0.3 Å beyond any strain, so it may no longer have the structure that is named."]}, "run_times": ["structure search with the learned potential PET-MAD and D3 (61 atoms): 368 s on 16 vCPUs (AMD EPYC).", "r²SCAN+rVV10 relaxation of a slab in our DFT code, 7 runs (25 to 61 atoms): 81 to 318 s each on 16 vCPUs (Intel Xeon).", "r²SCAN+rVV10 single point of a slab in our DFT code, 7 runs (25 to 61 atoms): 48 to 314 s each on 16 vCPUs (Intel Xeon)."]}